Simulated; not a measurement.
{"formula": "TbNi10Si2", "space_group": "P4/nmm", "property": "orbital make-up of the electronic states", "method": {"name": "r²SCAN, with Löwdin's projections of the states", "program": "our DFT code", "known_error": "In our tests on 61 crystals, our DFT code and VASP agreed within 0.05 eV on a centre and 1 point on a share nine times in ten, but another choice of orbitals often changes a share by 10 to 60% of itself, and typically moves a centre by 0.1 eV, or by 0.3 for an early metal's d and 0.7 for a metal's p."}, "notes": ["Our DFT code projects the states on free atoms' orbitals, made orthogonal by Löwdin's method, and our own script averages over energy, so counts and shares are approximate.", "A shell's centre is the mean energy of the middle 80% of its filled states, over all its element's atoms, and its marks are the means around their 10% and 90% points. Its count includes its share of the bonds, so a formally empty shell has one too.", "Energies are from the Fermi level, and states are counted down to −12 eV, or −17 for Tb 5d and Si 3p. A shell may have gaps between its marks, so its centre is a mean and needn't be a level. Weight in a distant band can pull a mark far out, and the centre too.", "Densities of states are of both spins, and are converged to about 5%, except beside narrow peaks and in dips. Those at the Fermi level are averaged over about 0.1 eV, so beside a steep edge they take in its tail.", "The rest of the states lies in shells that aren't named, such as most elements' outer s, or in no orbital, as between the atoms. Most metals' empty p shells aren't projected on, so their neighbours' counts and shares take in part of that weight.", "The d shell of Tb is wide enough to take in part of the neighbours' states, so its weight in the filled states and at the Fermi level can be too high.", "The remaining notes are on the crystal's structure and ground state.", "Tb is calculated as trivalent, with its 4f electrons held in the core, so their moment and levels are left out. Its PAW file is pslibrary's, regenerated with an added f projector that was set by agreement with VASP."], "caution": "The crystal's structure or ground state is in some doubt; see the notes after the results.", "structure": {"origin_choice": 2, "cell": {"a": 8.097, "c": 4.635}, "sites": [["Tb", "2c", 0.25, 0.25, 0.2194], ["Ni", "4d", 0, 0, 0], ["Ni", "8i", 0.25, 0.0245, 0.7285], ["Ni", "8i", 0.25, 0.6035, 0.2378], ["Si", "4e", 0, 0, 0.5]], "relaxed_in": "r²SCAN", "starting_structure": "a measured one from the Crystallography Open Database"}, "values": {"filled_shells": {"Tb 5d": {"electrons_per_atom": 2.4, "centre_eV": -3.05, "lower_mark_eV": -6.8, "upper_mark_eV": -0.9}, "Ni 3d": {"electrons_per_atom": 8.9, "centre_eV": -1.97, "lower_mark_eV": -3.8, "upper_mark_eV": -0.5}, "Si 3p": {"electrons_per_atom": 3.1, "centre_eV": -4.79, "lower_mark_eV": -6.7, "upper_mark_eV": -2.0}}, "states_at_the_fermi_level_per_eV_per_atom": 0.78, "mean_states_per_eV_per_atom_in_ranges_from_the_fermi_level": {"−1.5 to 0 eV": 1.91, "−0.3 to 0 eV": 1.04, "0 to 0.3 eV": 0.56, "0 to 1.5 eV": 0.47}, "shares_at_the_fermi_level_percent": {"Ni 3d": 86, "Si 3p": 4, "Tb 5d": 2, "the rest": 8}, "states_at_the_fermi_level_per_eV_per_atom_of_its_element": {"Tb 5d": 0.2, "Ni 3d": 0.87, "Si 3p": 0.22}}, "ground_state": {"method": "r²SCAN", "program": "our DFT code", "energy_above_hull_meV_per_atom": 16, "magnetic_order_without_4f_moments": "ferromagnetic", "kind_of_order_is_decided_in_this_method": false}, "notes_on_the_results": {"notes": ["Within 1.5 eV of the Fermi level the density of states, per eV and atom and averaged over about 0.1 eV, is highest (2.60) at −0.95 eV. Within 1.5 eV of the Fermi level it is lowest (0.29) at +1.10 eV.", "The remaining notes are on the crystal's structure and ground state.", "The magnetic order is undecided, since the lowest states are too close to rank with confidence. DFT often gives a metal weak moments, outside its 4f shells, that the real one lacks, so this one's may not be real. In the real crystal, ordered 4f spins can induce such weak moments, and set their order."]}, "run_times": {"this_property": ["Our DFT code, r²SCAN single point with density of states (26 atoms, 200 k-points, 896-point k-mesh for the density of states, spin-polarised): 3.4 min on 16 vCPUs (AMD EPYC)."]}}